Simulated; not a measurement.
{"formula": "Ta3NbC4", "space_group": "Cmmm", "property": "electric field gradients and quadrupole couplings", "method": {"name": "r²SCAN", "program": "dft", "known_error": "In our tests on 74 crystals, 83 quadrupole couplings of various elements lay typically 10% from the measured ones, and within 25% four times in five, though small ones can be far off."}, "notes": ["The gradients are for atoms at rest. Vzz is the tensor's principal value of largest size. A coupling is the size of eQVzz/h, for the isotope's tabulated quadrupole moment Q (Stone, IAEA, INDC(NDS)-0833, 2021). A site's number counts its element's sites in the structure's order.", "Spin–orbit coupling is left out, which can move the gradients at and beside Ta. In our tests it moved some heavy elements' by next to nothing, and Bi's in Bi₂Se₃ by over half."], "caution": "Some of these results are doubtful; see the notes after them.", "values": {"sites": {"Ta1": {"Vzz_1e21_V_per_m2": -0.5, "asymmetry": 0.1, "isotope": "181Ta", "quadrupole_coupling_size_MHz": 38.3, "highest_NQR_line_MHz": 8.21}, "Ta2": {"Vzz_1e21_V_per_m2": 0.53, "asymmetry": 0.66, "isotope": "181Ta", "quadrupole_coupling_size_MHz": 40.8, "highest_NQR_line_MHz": 8.33}, "Nb": {"Vzz_1e21_V_per_m2": -0.21, "asymmetry": 0.77, "Vzz_axis": "along a", "isotope": "93Nb", "quadrupole_coupling_size_MHz": 1.6, "highest_NQR_line_MHz": 0.253}, "C1": {"Vzz_1e21_V_per_m2": 0.01}, "C2": {"Vzz_1e21_V_per_m2": 0.02}}}, "structure": {"cell": {"a": 6.315, "b": 8.939, "c": 3.159}, "sites": [["Ta", "2a", 0, 0, 0], ["Ta", "4f", 0.25, 0.25, 0.5], ["Nb", "2b", 0.5, 0, 0], ["C", "4h", 0.2469, 0, 0.5], ["C", "4i", 0, 0.2483, 0]], "relaxed_in": "r²SCAN", "starting_structure": "a calculated one from the Alexandria database"}, "ground_state": {"method": "r²SCAN", "program": "dft", "energy_above_hull_meV_per_atom": 9, "magnetic_order": "none"}, "notes_on_the_results": {"notes": ["At Nb, a coarser mesh of k-points changes the gradient by 5%.", "By Löwdin's projections, Nb's d orbitals hold 3.95 electrons, and dxy + dx²−y² − (dxz + dyz)/2 − dz² is 0.00, with z along the axis of Vzz. These counts move charge from anions to cations, so they compare only between sites with like neighbours, and to about 0.03 electron. A positive imbalance makes Vzz more positive, but uneven p orbitals, which aren't counted, often outweigh it.", "At Ta1, Ta2, C1 and C2, a coarser mesh of k-points may change the gradient by up to a quarter, or by 0.04 × 10²¹ V/m² where it is small.", "At C1 the asymmetry comes out as 0.37. Only Vzz is given as a value, and it shows only that the gradient is near zero, since in a metal so small a one may be mostly the k-mesh's noise.", "At C2 the asymmetry comes out as 0.01. Only Vzz is given as a value, and it shows only that the gradient is near zero, since in a metal so small a one may be mostly the k-mesh's noise."]}, "run_times": {"this_property": ["r²SCAN single point with electric field gradients, 2 runs (8 atoms): 6 s (2,000 k-points) and 13 s (4,394 k-points) on 16 vCPUs (AMD EPYC).", "r²SCAN single point (8 atoms, 960 k-points): 15 s on 4 vCPUs (AMD EPYC).", "Together these used 6.1 vCPU-minutes."]}}